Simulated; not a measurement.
{"formula": "Ge4SbTe5", "space_group": "Immm", "property": "Mössbauer parameters", "of": {"nucleus": "121Sb"}, "method": {"name": "r²SCAN+rVV10", "program": "dft", "known_error": "In our tests its isomer shifts missed 16 measured ones by 0.5 mm/s on average, and its quadrupole couplings missed 83 measured ones of various elements, three of them Sb's, by 10% in the median."}, "notes": ["The parameters are for atoms at rest. Velocities are for the γ ray of 37.13 keV. The coupling is eQVzz, for the ground level's tabulated quadrupole moment Q of −543 mb (Stone, IAEA, INDC(NDS)-0833, 2021).", "The isomer shift is against InSb, from the density at the nucleus by a straight line that is fitted to the measured shifts of 16 sites. In our tests that line put InSb itself at +0.47 mm/s, and not at zero. How well it ranks similar crystals hasn't been tested.", "Spin–orbit coupling is left out, which can move the gradients at and beside Sb and Te. In our tests it moved some heavy elements' by next to nothing, and Bi's in Bi₂Se₃ by over half."], "caution": "Some of these results are doubtful; see the notes after them.", "values": {"sites": {"Sb": {"isomer_shift_mm_per_s": -4.87, "quadrupole_coupling_mm_per_s": 3.67, "Vzz_1e21_V_per_m2": -8.37, "asymmetry": 0.45, "Vzz_axis": "along b (towards a neighbouring Te)"}}}, "structure": {"cell": {"a": 4.187, "b": 5.997, "c": 21.494}, "sites": [["Ge", "4i", 0, 0, 0.202], ["Ge", "4i", 0, 0, 0.3975], ["Sb", "2a", 0, 0, 0], ["Te", "2d", 0.5, 0, 0.5], ["Te", "4j", 0.5, 0, 0.1067], ["Te", "4j", 0.5, 0, 0.3016]], "relaxed_in": "r²SCAN+rVV10", "starting_structure": "a calculated one from the Alexandria database"}, "ground_state": {"method": "r²SCAN+rVV10", "program": "dft", "energy_above_hull_meV_per_atom": 96, "magnetic_order": "none"}, "notes_on_the_results": {"notes": ["At Sb, a coarser mesh of k-points changes the quadrupole coupling by 0.52 mm/s.", "By Löwdin's projections, Sb's valence shell holds 1.89 s and 2.97 p electrons, of which the p orbital along the axis of Vzz holds 1.01 electrons, and the two across it 0.98 each on average. These counts move charge from anions to cations, so they compare only between sites with like neighbours, and to about 0.03 electron. In our tests an imbalance of under 0.2 electron followed the gradient poorly. In a few test crystals an s electron was worth about −19 mm/s of shift, and a p electron +1."]}, "run_times": {"this_property": ["r²SCAN+rVV10 single point with electric field gradients, 2 runs (10 atoms): 15 s (675 k-points) and 25 s (1,620 k-points) on 16 vCPUs (AMD EPYC).", "r²SCAN+rVV10 single point (10 atoms, 336 k-points): 24 s on 16 vCPUs (Intel Xeon).", "Together these used 17 vCPU-minutes."]}}